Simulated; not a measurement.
{"material": "amorphous SiO₂/largely crystalline HfO₂ with an oxide layer of 75% Sc and 25% La", "family": "dipole layers between amorphous silica and largely crystalline hafnia", "design": {"dopant": "La", "codopant": "Sc", "share": 75}, "added_cations_1e14_per_cm2": {"La": 1.81, "Sc": 5.44}, "method": "Learned potentials made this structure. NEP89 quenched the two films, and PET-MAD relaxed them, and then, with every mass set to 25 u, melted the middle of the stack at 5000 K, held it at 3200 K for 4.5 ps, cooled it to 1400 K in 9 ps and then to 100 K, and relaxed it. r²SCAN at 500 eV (PAW, Γ point, dipole correction) then relaxed it for up to 12 steps, towards 0.12 eV/Å. Atoms tagged 0 stayed where the potentials put them, and those tagged 2 moved as one body. The undoped stacks' and crystalline oxides' values were calculated beforehand in the DFT code, with the same PAW files. A threshold shift is the vacuum step of a blank, which is the same stack with a layer of HfO₂, less this stack's.", "check_against_measurements": "This method missed its check: for six elements, differences between mean shifts were 0.32 V off, where 0.25 was allowed and predicting no change gives 0.44. That supports a large change's direction, and not its size. The other quantities are unchecked. Measured with Sc alone, in other stacks: −0.05 V for a whole film of its oxide, with fixed charge taken out (Adachi et al., ECS Transactions 11(4), 157, 2007).", "limits": "There is no silicon channel, gate metal or fixed charge, and the layer was put at the interface by hand. The potentials have no explicit long-range electrostatics. PET-MAD's energies favour large dipoles more than r²SCAN's do, so it probably exaggerates differences between layers. The slab's free faces can set its gap. The melt's height is fixed by an assumed volume for each oxide, which the added thickness mostly repeats.", "note": "This is one small glass. Its step scatters from glass to glass by 0.6 to 1.2 V, depending on the layer, so only the mean of many is a prediction. A state's shares are as the DFT code divides it among the atoms, and another division would give other shares.", "zero_of_the_shifts": "The blank only adds HfO₂ to HfO₂, which should shift nothing, yet its vacuum step lies 0.26 ± 0.05 V from that of the stack with no layer, for an unknown cause. So the zero of these shifts is unsure by about that much, and those from the blank were mostly more negative than the measured ones.", "threshold_shift_of_all_cells_V": {"mean": -0.344, "standard_error": 0.061, "cells": 128, "mean_from_the_stack_with_no_layer": -0.079}, "r2SCAN": {"vacuum_step_hafnia_less_silica_eV": -0.805, "slab_gap_eV": 4.232, "highest_filled_state_shares": {"Si": 0.04, "O": 0.94, "Hf": 0.0, "Sc": 0.01, "La": 0.01}, "lowest_empty_state_shares": {"Si": 0.0, "O": 0.13, "Hf": 0.1, "Sc": 0.01, "La": 0.75}, "threshold_shift_V": -1.597, "largest_force_left_eV_per_angstrom": 0.113, "dopants": {"La": {"effective_coordination_number": 5.92, "oxygen_bond_angstrom": 2.512, "share_of_its_oxygens_on_Si": 0.64, "share_of_its_oxygens_on_Hf": 0.29}, "Sc": {"effective_coordination_number": 5.37, "oxygen_bond_angstrom": 2.129, "share_of_its_oxygens_on_Si": 0.34, "share_of_its_oxygens_on_Hf": 0.69}}, "Si_O_Si_bridges": 42, "oxygens_on_one_Si": 12, "O_O_bonds": 0}, "structure_from_the_learned_potentials": {"cell_angstrom": [10.5, 10.5, 29.0], "elements": "Si O O O O O Si Si Si O O Si O O O O Si O Si O O Si Si O O O Si O O Si O O Si Si O Si O Si O O Si Si Si O O O O O Si O O O O O O O O O Si O O O Si O Si O Si O O O Si O Hf Hf Hf O O O O O O O O O O O O Hf Hf Hf O O Hf Hf Hf O Hf Hf O Hf Hf O O O O O Hf O O O Hf Hf O Hf O O O Hf O Hf O O O O O O O O Hf O O O O O O Hf Hf Hf O Hf O O O O O O Sc Sc Sc O La O Sc La O Sc O O O O O O O Sc", "tags": "11100010111010010101100000010100011110001100100101010010101101101001010122221122211221111112112221212121112211112111221221111222221221212221112211111111111111111111", "positions_angstrom": [[8.291, 5.52, 11.619], [8.804, 5.34, 10.071], [4.021, 0.243, 9.509], [1.648, 9.165, 5.751], [3.771, 7.743, 5.373], [7.476, 1.032, 6.014], [0.653, 0.509, 14.526], [8.667, 5.42, 8.427], [8.441, 8.387, 12.604], [0.674, 0.76, 12.91], [5.29, 3.422, 13.615], [5.131, 8.196, 6.16], [1.363, 5.624, 13.741], [7.151, 5.95, 8.308], [3.136, 3.356, 7.317], [7.679, 2.602, 14.37], [9.757, 3.975, 6.405], [7.622, 6.975, 12.037], [4.71, 3.02, 7.289], [2.337, 1.859, 11.193], [2.024, 4.082, 9.652], [0.182, 9.459, 6.367], [2.316, 7.725, 6.07], [6.136, 0.165, 8.037], [9.752, 8.157, 6.03], [8.655, 4.036, 7.594], [6.038, 0.501, 6.477], [2.425, 9.781, 11.438], [9.465, 2.635, 5.6], [2.125, 3.475, 11.188], [4.958, 1.707, 6.351], [1.26, 6.576, 5.65], [10.224, 6.617, 6.215], [3.795, 9.501, 10.54], [1.326, 9.497, 14.657], [6.883, 3.804, 13.59], [8.063, 10.348, 17.992], [5.891, 5.716, 7.319], [1.317, 1.88, 8.618], [0.708, 3.971, 7.122], [5.41, 1.105, 9.222], [3.925, 4.407, 13.552], [0.189, 0.71, 8.777], [9.818, 6.382, 7.786], [1.018, 7.253, 18.084], [0.458, 9.828, 7.943], [9.933, 0.17, 5.652], [6.291, 1.05, 10.572], [9.016, 1.282, 6.368], [0.742, 3.714, 11.966], [6.062, 6.858, 6.145], [0.209, 0.396, 10.356], [9.345, 1.273, 7.988], [4.539, 5.926, 8.21], [3.574, 7.961, 9.976], [2.402, 7.455, 7.68], [10.01, 8.291, 12.638], [9.585, 5.311, 5.477], [1.371, 0.584, 11.486], [3.315, 4.16, 12.038], [4.741, 8.423, 7.731], [7.783, 9.627, 11.68], [0.232, 4.59, 13.243], [5.104, 2.772, 8.833], [6.368, 10.421, 11.775], [5.697, 9.625, 5.654], [1.774, 3.389, 8.187], [3.098, 3.696, 14.771], [5.662, 4.224, 6.719], [7.6, 8.644, 14.03], [3.788, 7.325, 8.487], [5.096, 9.412, 11.486], [4.443, 4.579, 23.187], [7.943, 9.831, 23.205], [6.192, 1.914, 22.09], [7.943, 0.799, 21.813], [1.786, 4.489, 17.653], [4.526, 8.5, 14.203], [6.194, 8.537, 23.574], [4.444, 3.326, 21.602], [7.946, 8.58, 21.62], [8.254, 2.48, 17.57], [6.262, 0.636, 15.984], [6.19, 5.726, 23.619], [6.189, 0.48, 23.626], [7.844, 7.491, 18.133], [6.379, 2.218, 19.768], [6.125, 6.27, 18.217], [4.36, 8.86, 19.644], [7.895, 8.926, 19.491], [2.68, 9.952, 19.46], [4.443, 0.798, 21.805], [9.513, 6.299, 17.943], [1.067, 3.522, 19.427], [4.442, 9.833, 23.202], [0.942, 0.8, 21.806], [0.942, 4.58, 23.192], [8.489, 3.879, 15.948], [4.445, 8.578, 21.618], [2.794, 6.013, 18.458], [7.941, 4.578, 23.19], [5.839, 7.11, 16.16], [2.693, 0.483, 23.623], [6.361, 4.796, 19.662], [3.605, 10.172, 16.686], [6.11, 7.496, 19.968], [2.694, 7.168, 22.099], [9.689, 3.287, 23.565], [9.783, 4.711, 19.34], [9.674, 2.185, 19.906], [7.97, 3.636, 19.417], [4.18, 8.363, 16.116], [9.696, 8.539, 23.575], [9.73, 0.896, 18.314], [7.723, 5.028, 17.525], [9.747, 10.008, 19.829], [7.943, 6.054, 21.807], [9.692, 1.917, 22.094], [4.425, 2.018, 17.771], [9.694, 7.17, 22.1], [2.694, 5.727, 23.62], [2.648, 7.454, 20.037], [4.492, 5.03, 17.993], [9.684, 7.471, 19.888], [2.651, 2.165, 19.871], [2.694, 3.287, 23.558], [0.938, 3.326, 21.608], [9.694, 0.482, 23.627], [2.693, 1.916, 22.088], [7.942, 3.327, 21.605], [2.464, 7.404, 15.84], [9.692, 5.727, 23.62], [0.944, 6.051, 21.806], [9.504, 5.416, 12.646], [0.943, 8.577, 21.618], [0.765, 8.453, 16.324], [0.943, 9.834, 23.201], [6.193, 7.169, 22.098], [6.192, 3.285, 23.559], [0.888, 8.742, 19.564], [10.082, 4.774, 16.598], [7.227, 5.033, 14.646], [4.444, 6.052, 21.801], [2.693, 8.539, 23.572], [1.689, 1.527, 15.285], [0.889, 2.125, 17.829], [1.314, 3.565, 15.903], [6.332, 1.053, 18.014], [4.528, 3.49, 19.436], [10.258, 3.614, 14.467], [4.312, 1.377, 15.039], [5.948, 9.976, 19.259], [6.142, 7.069, 14.225], [2.249, 7.62, 13.307], [0.673, 9.919, 17.727], [7.641, 0.303, 14.641], [7.254, 4.318, 12.077], [4.284, 7.591, 18.09], [6.166, 0.592, 13.228], [4.394, 5.943, 13.635], [2.67, 4.752, 19.954], [9.691, 7.434, 16.235], [9.66, 0.481, 15.171], [2.673, 0.976, 18.119]]}, "structure_after_r2SCAN": {"cell_angstrom": [10.5, 10.5, 29.0], "elements": "Si O O O O O Si Si Si O O Si O O O O Si O Si O O Si Si O O O Si O O Si O O Si Si O Si O Si O O Si Si Si O O O O O Si O O O O O O O O O Si O O O Si O Si O Si O O O Si O Hf Hf Hf O O O O O O O O O O O O Hf Hf Hf O O Hf Hf Hf O Hf Hf O Hf Hf O O O O O Hf O O O Hf Hf O Hf O O O Hf O Hf O O O O O O O O Hf O O O O O O Hf Hf Hf O Hf O O O O O O Sc Sc Sc O La O Sc La O Sc O O O O O O O Sc", "tags": "11100010111010010101100000010100011110001100100101010010101101101001010122221122211221111112112221212121112211112111221221111222221221212221112211111111111111111111", "positions_angstrom": [[8.33, 5.527, 11.551], [8.892, 5.35, 10.035], [4.028, 0.268, 9.47], [1.648, 9.165, 5.751], [3.771, 7.743, 5.373], [7.476, 1.032, 6.014], [0.781, 0.584, 14.411], [8.667, 5.42, 8.427], [8.553, 8.41, 12.433], [0.699, 0.884, 12.814], [5.34, 3.412, 13.406], [5.131, 8.196, 6.16], [1.414, 5.574, 13.592], [7.151, 5.95, 8.308], [3.136, 3.356, 7.317], [7.76, 2.624, 14.153], [9.757, 3.975, 6.405], [7.681, 6.995, 11.931], [4.71, 3.02, 7.289], [2.4, 1.884, 11.104], [2.046, 4.138, 9.595], [0.182, 9.459, 6.367], [2.316, 7.725, 6.07], [6.136, 0.165, 8.037], [9.752, 8.157, 6.03], [8.655, 4.036, 7.594], [6.038, 0.501, 6.477], [2.499, 9.831, 11.418], [9.465, 2.635, 5.6], [2.153, 3.493, 11.101], [4.958, 1.707, 6.351], [1.26, 6.576, 5.65], [10.224, 6.617, 6.215], [3.845, 9.521, 10.493], [1.441, 9.565, 14.41], [6.925, 3.804, 13.401], [8.157, 10.438, 17.687], [5.891, 5.716, 7.319], [1.317, 1.88, 8.618], [0.708, 3.971, 7.122], [5.422, 1.126, 9.202], [4.002, 4.436, 13.394], [0.189, 0.71, 8.777], [9.818, 6.382, 7.786], [1.116, 7.368, 17.81], [0.458, 9.828, 7.943], [9.933, 0.17, 5.652], [6.354, 1.087, 10.506], [9.016, 1.282, 6.368], [0.736, 3.72, 11.807], [6.062, 6.858, 6.145], [0.24, 0.38, 10.342], [9.345, 1.273, 7.988], [4.539, 5.926, 8.21], [3.558, 7.972, 9.972], [2.402, 7.455, 7.68], [10.119, 8.265, 12.408], [9.585, 5.311, 5.477], [1.428, 0.62, 11.426], [3.346, 4.198, 11.904], [4.741, 8.423, 7.731], [7.882, 9.616, 11.48], [0.264, 4.557, 13.116], [5.104, 2.772, 8.833], [6.474, 10.41, 11.648], [5.697, 9.625, 5.654], [1.774, 3.389, 8.187], [3.202, 3.746, 14.622], [5.662, 4.224, 6.719], [7.742, 8.704, 13.852], [3.788, 7.325, 8.487], [5.205, 9.405, 11.334], [4.54, 4.715, 22.87], [8.04, 9.968, 22.889], [6.29, 2.051, 21.774], [8.04, 0.936, 21.496], [1.855, 4.629, 17.391], [4.61, 8.522, 13.924], [6.291, 8.673, 23.258], [4.541, 3.462, 21.286], [8.044, 8.717, 21.303], [8.335, 2.568, 17.297], [6.365, 0.682, 15.777], [6.288, 5.862, 23.303], [6.286, 0.616, 23.31], [7.933, 7.593, 17.824], [6.46, 2.345, 19.475], [6.22, 6.366, 17.932], [4.459, 8.982, 19.329], [8.002, 9.023, 19.186], [2.784, 10.082, 19.183], [4.54, 0.935, 21.488], [9.603, 6.413, 17.641], [1.146, 3.651, 19.137], [4.539, 9.969, 22.886], [1.039, 0.936, 21.489], [1.04, 4.716, 22.876], [8.574, 3.944, 15.709], [4.542, 8.714, 21.302], [2.894, 6.123, 18.186], [8.038, 4.715, 22.874], [5.941, 7.179, 15.884], [2.79, 0.619, 23.306], [6.453, 4.914, 19.377], [3.741, 10.2, 16.47], [6.211, 7.618, 19.659], [2.791, 7.305, 21.783], [9.786, 3.423, 23.249], [9.872, 4.829, 19.042], [9.77, 2.297, 19.596], [8.061, 3.758, 19.129], [4.276, 8.409, 15.832], [9.793, 8.675, 23.259], [9.817, 0.999, 17.991], [7.817, 5.122, 17.25], [9.852, 10.129, 19.514], [8.04, 6.19, 21.49], [9.789, 2.054, 21.778], [4.511, 2.102, 17.452], [9.791, 7.306, 21.784], [2.792, 5.864, 23.304], [2.756, 7.589, 19.73], [4.578, 5.115, 17.7], [9.775, 7.6, 19.574], [2.742, 2.29, 19.535], [2.791, 3.423, 23.241], [1.035, 3.463, 21.292], [9.791, 0.618, 23.31], [2.79, 2.052, 21.772], [8.039, 3.463, 21.289], [2.549, 7.461, 15.566], [9.79, 5.863, 23.304], [1.041, 6.188, 21.49], [9.492, 5.388, 12.629], [1.04, 8.714, 21.302], [0.877, 8.551, 16.086], [1.04, 9.97, 22.885], [6.29, 7.306, 21.782], [6.289, 3.421, 23.243], [0.998, 8.878, 19.271], [10.161, 4.888, 16.302], [7.237, 5.049, 14.435], [4.541, 6.188, 21.485], [2.79, 8.676, 23.256], [1.866, 1.549, 15.148], [0.951, 2.276, 17.516], [1.399, 3.63, 15.726], [6.426, 1.145, 17.772], [4.605, 3.588, 19.122], [10.337, 3.524, 14.303], [4.423, 1.454, 14.865], [6.061, 10.095, 19.011], [6.229, 7.112, 13.961], [2.261, 7.598, 13.094], [0.822, 10.057, 17.449], [7.772, 0.334, 14.501], [7.266, 4.329, 11.89], [4.391, 7.671, 17.802], [6.294, 0.57, 13.096], [4.482, 5.961, 13.432], [2.755, 4.881, 19.682], [9.799, 7.562, 15.948], [9.813, 0.538, 15.118], [2.733, 1.065, 17.808]]}, "run_times": ["melt and quench of 2 cells with the learned potential PET-MAD, 64 runs (164 atoms): 1,986 to 5,424 s each on 4 vCPUs (AMD EPYC, Intel Xeon).", "r²SCAN relaxation, 128 runs (164 atoms): 110 to 802 s each on 16 vCPUs (AMD EPYC, Intel Xeon).", "HSE06 single point, 4 runs (164 atoms): 373 to 626 s each on 16 vCPUs (AMD EPYC, Intel Xeon)."]}